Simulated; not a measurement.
{"formula": "K2Ag2TiS4", "space_group": "P4_2/mcm", "property": "effective masses", "method": {"name": "r²SCAN+rVV10 without spin–orbit coupling or phonons, as the bare bands' conductivity masses, averaged over each edge's carriers at 300 K", "program": "The DFT code and BoltzTraP2 26.3.1", "known_error": "In our tests against HSE06 with spin–orbit coupling, r²SCAN's mean masses were 8% off for the electrons of 12 semiconductors and 13% off for the holes of nine, which were mostly too light."}, "notes": ["A carrier's mass is the harmonic mean over directions.", "The distance to the next band is the least at one k-point, among the states within 0.1 eV of the edge.", "The remaining notes are on the crystal's structure and ground state.", "r²SCAN+rVV10 puts Cu's and Ag's filled d levels too high, so such a compound's gap is typically 0.6 to 1.1 eV too narrow, and can close."], "values": {"electron_mass_mₑ": 1.3, "electron_masses_by_direction_mₑ": {"in the ab plane": 1.5, "along c": 1.1}, "electron_density_of_states_mass_mₑ": 1.4, "effective_density_of_conduction_states_at_300_K_per_cm3": 4.3e+19, "conduction_bottom_at": "Γ", "distance_to_the_next_conduction_band_eV": 0.14, "hole_mass_mₑ": 0.69, "hole_masses_by_direction_mₑ": {"in the ab plane": 0.53, "along c": 1.7}, "hole_density_of_states_mass_mₑ": 0.75, "effective_density_of_valence_states_at_300_K_per_cm3": 1.6e+19, "valence_top_at": "M", "distance_to_the_next_valence_band_eV": 0.04}, "structure": {"cell": {"a": 5.862, "c": 12.872}, "sites": [["K", "4i", 0.2617, 0.2617, 0], ["Ag", "4e", 0, 0.5, 0.25], ["Ti", "2b", 0, 0, 0.25], ["S", "8o", 0.2183, 0.2183, 0.3599]], "relaxed_in": "r²SCAN+rVV10", "starting_structure": "a calculated one from the Open Quantum Materials Database"}, "ground_state": {"method": "r²SCAN+rVV10", "program": "dft", "energy_above_hull_meV_per_atom": 0, "magnetic_order": "none"}, "run_times": {"this_property": ["r²SCAN+rVV10 single point with band energies, 5 runs (18 atoms, 32 k-points): from 11 s (bands at 24 k-points) to 46 s (bands at 320 k-points) on 16 vCPUs (Intel Xeon), summing to 2.4 min.", "r²SCAN+rVV10 single point with band energies (18 atoms, 32 k-points, bands at 3 k-points): 14 s on 4 vCPUs (Intel Xeon).", "BoltzTraP2, band interpolation and Boltzmann transport (18 atoms, 8 bands, 321 irreducible k-points): 7 s on 4 vCPUs (AMD EPYC).", "Together these used 39 vCPU-minutes."]}}